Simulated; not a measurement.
{"formula": "Rb3NaMn2Cl8", "space_group": "P-3m1", "property": "band gap", "method": {"name": "HSE06, without phonons or spin–orbit coupling", "program": "dft"}, "notes": ["Whether the gap is direct is judged in the zone of the magnetic cell, which is twice as large as the crystal's primitive cell and folds its bands.", "Excitations within a partly filled d shell can absorb light far below this gap.", "The remaining notes are on the crystal's structure and ground state.", "r²SCAN+U+rVV10 can choose the wrong magnetic order, or give one to a crystal that really has none."], "structure": {"cell": {"a": 7.204, "c": 9.227}, "sites": [["Rb", "1a", 0, 0, 0], ["Rb", "2d", "1/3", "2/3", 0.3893], ["Na", "1b", 0, 0, 0.5], ["Mn", "2d", "1/3", "2/3", 0.8045], ["Cl", "2d", "1/3", "2/3", 0.0537], ["Cl", "6i", 0.1646, 0.8354, 0.6874]], "relaxed_in": "r²SCAN+U+rVV10 (U = 1.7 eV on Mn)", "starting_structure": "a calculated one from the Alexandria database"}, "values": {"band_gap_eV": 5.32, "gap_type": "direct", "least_direct_gap_eV": 5.32, "sizes_of_the_largest_moments_within_atomic_spheres_μB": {"Mn": 4.28}}, "ground_state": {"method": "r²SCAN+U+rVV10", "program": "dft", "energy_above_hull_meV_per_atom": 64, "band_gap_eV": 4.57, "magnetic_order": "antiferromagnetic"}, "notes_on_the_results": {"on_the_method": {"known_error": "We have no test on such salts of divalent manganese, and in our tests on ten ionic halides without moments, to which it gave 4 to 6 eV, HSE06 was 1.1 to 2.6 eV narrower than the measured band gap."}}, "run_times": {"this_property": ["HSE06 single point with band energies (28 atoms, 8 k-points, bands at 4 k-points, spin-polarised): 75 s on 32 vCPUs (Intel Xeon)."]}}